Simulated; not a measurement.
{"formula": "LaYCuSi3", "space_group": "Fmmm", "property": "Bader charges", "method": {"name": "r²SCAN, with Bader's analysis of the density", "program": "our DFT code", "known_error": "In our tests on over 100 crystals, our DFT code's and VASP's mean charges of an element differed by 0.01 e in the median, and by about 0.3 e at most, in perchlorates, where our DFT code's match a calculation with all the electrons."}, "notes": ["Sites are numbered by element in the order of the structure's list, and are given only where an element's atoms differ by 0.05 e or more.", "A Bader charge is not an oxidation state: in a salt it's usually smaller, and in an alloy it also counts how the atoms share the space.", "Our own script averages the atoms' charges, and gives any maximum of the density on a bond between two like atoms of a non-metal or metalloid to those atoms.", "Electrons between the atoms, as in an electride, count as an atom's unless the density has a maximum there."], "values": {"mean_charges_e": {"La": 1.43, "Y": 1.66, "Cu": -0.66, "Si": -0.81}, "charges_of_unlike_sites_e": {"Si1": -0.85, "Si2": -0.79}, "mean_basin_volumes_Å3": {"La": 21.7, "Y": 16.5, "Cu": 17.5, "Si": 21.7}}, "structure": {"cell": {"a": 8.073, "b": 8.531, "c": 14.015}, "sites": [["La", "8f", 0.25, 0.25, 0.25], ["Y", "8h", 0, 0.2428, 0], ["Cu", "8i", 0, 0, 0.3349], ["Si", "8i", 0, 0, 0.1664], ["Si", "16n", 0.2433, 0, 0.417]], "relaxed_in": "r²SCAN", "starting_structure": "a calculated one from the Open Quantum Materials Database"}, "ground_state": {"method": "r²SCAN", "program": "our DFT code", "energy_above_hull_meV_per_atom": 25, "magnetic_order": "none"}, "notes_on_the_results": {"notes": ["The remaining notes are on the crystal's structure and ground state.", "Another structure of this formula, one from OQMD in space group Fmmm too but with its atoms arranged differently, lies 16 meV per atom below the crystal."]}, "run_times": {"this_property": ["Our DFT code, r²SCAN single point with Bader charges (12 atoms, 360 k-points): 34 s on 4 vCPUs (AMD EPYC)."]}}